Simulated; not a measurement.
{"formula": "TmCoSi2", "space_group": "Cmcm", "property": "optical response and colour of a metal", "method": {"name": "r²SCAN", "program": "our DFT code", "known_error": "In our tests on 21 metals, its reflectance near 633 nm missed the measured one by 4 percentage points in the median, but by 19 to 28 in copper, TiN and AuAl₂, and in an earlier test by 38 in VN."}, "notes": ["The spectrum is that of independent particles, without local fields or spin–orbit coupling. The free electrons' damping isn't calculated, but taken as 0.1 eV. The transitions between bands are smeared by 0.1 eV, and their lifetimes, which would smooth peaks and dips, are left out.", "A reflectance is a flat surface's at normal incidence, and the colour is that of its mirror reflection in daylight. They and ε are means over polarisations. The film is free-standing and has that mean ε, and the sunlight is AM1.5G. The sphere is far smaller than the wavelength, and a value for a range is a mean over photon energy. The dip is the lowest clear local minimum from 390 to 750 nm, and its place is only rough.", "The 4f electrons of Tm are held in the core, so every transition from or to them is missing.", "The lowest plasmon is taken as the first energy at which ε₁ rises through zero with an ε₂ under 2, or under 5 if that zero is sharp. The strongest peak of energy loss can lie far higher. Over 8 eV ε₁ often grazes zero, so the plasmon can be many eV wide, and another zero could have counted. Its energy hasn't been tested against measurement.", "The remaining notes are on the crystal's structure and ground state.", "Tm is calculated as trivalent, with its 4f electrons held in the core, so their moment and levels are left out. Its PAW file is pslibrary's, regenerated with an added f projector that was set by agreement with VASP.", "r²SCAN puts the magnetic metals Cr, Fe and Co too low in energy beside many of their compounds, so one that has been made can seem unstable, most of all where that element is among its competing phases."], "structure": {"cell": {"a": 3.947, "b": 16.168, "c": 3.913}, "sites": [["Tm", "4c", 0, 0.109, 0.25], ["Co", "4c", 0, 0.3222, 0.25], ["Si", "4c", 0, 0.4575, 0.25], ["Si", "4c", 0, 0.7499, 0.25]], "relaxed_in": "r²SCAN", "starting_structure": "a calculated one from the Materials Project"}, "values": {"unscreened_plasma_energy_of_free_electrons_eV": 4.87, "least_unscreened_plasma_energy_over_polarisations_eV": 2.84, "polarisation_of_plasmon_and_onset": "along c", "lowest_plasmon_eV": 17.76, "interband_onset_eV": null, "reflectance_percent": {"450 nm": 39, "550 nm": 38, "633 nm": 45, "650 nm": 47}, "permittivity_at_633_nm": {"ε1": 0.74, "ε2": 11}, "dip_in_reflectance": {"wavelength_nm": 560, "reflectance_percent": 38}, "interband_ε2": {"0.5 eV": 43, "0.75 eV": 33, "1 eV": 21, "1.25 eV": 16, "1.5 eV": 15, "2 eV": 10, "3 eV": 12, "5 eV": 9.5}, "colour_CIELAB": {"L*": 69, "a*": 3, "b*": 0, "C*": 3}, "sunlight_absorbed_by_an_opaque_piece_percent": 46, "daylight_through_a_10_nm_film_percent": 38, "width_of_hyperbolic_range_eV": 0.0, "absorption_of_a_small_sphere_in_water_um2_per_um3": {"400 to 700 nm": 17, "700 to 1350 nm": 7.7}, "mean_interband_ε2_from_800_to_2500_nm": 24}, "ground_state": {"method": "r²SCAN", "program": "our DFT code", "energy_above_hull_meV_per_atom": 6, "magnetic_order_without_4f_moments": "none"}, "notes_on_the_results": {"notes": ["The free electrons' plasma energy is 4.87 eV (5.2 along a, 2.8 along b and 6.0 along c). The plasmon is given for light polarised along c, where the crystal conducts best. That polarisation's ε₁ first rises through zero at 2.14 eV, but with an ε₂ of 8.3 that is too damped to count as a plasmon. The lowest zero that is sharp, or has little loss, is the plasmon at 17.76 eV.", "Up to 8 eV, the mean ε₂ of the transitions between bands has a local peak of 14 at 3.5 eV. For light polarised along c, the ε₂ of the transitions between bands is already over 1 at 0.3 eV, the lowest energy that is looked at, so no onset is given. A clear window, in which it stays under 1 just above the plasmon, is looked for only where the plasmon lies under 5 eV.", "At 633 nm, by axis, ε is −0.15 + 9.5i along a, 5.8 + 15i along b and −3.5 + 8.9i along c. Depending on the polarisation, it reflects 42% along a, 44% along b and 50% along c, a contrast of 9 points by the unrounded values.", "Between 0.5 and 5 eV, a small sphere of it in water absorbs with its most prominent peak at 2.04 eV, where its cross-section for each volume is 19 μm² per μm³ and ε is −2.0 + 8.4i for the polarisation that absorbs most. By 5 eV that cross-section has risen further, to 48. The sphere's plasmon needs ε₁ near −3.5 and a small ε₂.", "From 3.65 eV to 5.96 eV, ε₁ is negative for one polarisation and positive for another, and that is the widest of several such stretches. But to count as hyperbolic it has to be larger in size than ε₂ in both, and no such range is 0.05 eV wide. Within that stretch it comes nearest at 4.64 eV, where ε is 2.5 + 11i along a, −1.9 + 10i along b and −0.12 + 10i along c."]}, "run_times": {"this_property": ["Our DFT code, r²SCAN single point with independent-particle optics (8 atoms, 512 k-points, 59 empty bands): 26 min on 4 vCPUs (AMD EPYC)."]}}